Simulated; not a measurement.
{"formula": "Sc2MgIr2", "space_group": "Immm", "property": "optical response and colour of a metal", "method": {"name": "r²SCAN", "program": "dft", "known_error": "In our tests on 21 metals, its reflectance near 633 nm missed the measured one by 4 percentage points in the median, but by 19 to 28 in copper, TiN and AuAl₂, and in an earlier test by 38 in VN."}, "notes": ["The spectrum is that of independent particles, without local fields or spin–orbit coupling. The free electrons' damping isn't calculated, but taken as 0.1 eV. The transitions between bands are smeared by 0.1 eV, and their lifetimes, which would smooth peaks and dips, are left out.", "A reflectance is a flat surface's at normal incidence, and the colour is that of its mirror reflection in daylight. They and ε are means over polarisations. The film is free-standing and has that mean ε, and the sunlight is AM1.5G. The sphere is far smaller than the wavelength, and a value for a range is a mean over photon energy. The dip is the lowest clear local minimum from 390 to 750 nm, and its place is only rough.", "The lowest plasmon is taken as the first energy at which ε₁ rises through zero with an ε₂ under 2, or under 5 if that zero is sharp. The strongest peak of energy loss can lie far higher. Over 8 eV ε₁ often grazes zero, so the plasmon can be many eV wide, and another zero could have counted. Its energy hasn't been tested against measurement."], "values": {"unscreened_plasma_energy_of_free_electrons_eV": 3.95, "least_unscreened_plasma_energy_over_polarisations_eV": 3.4, "polarisation_of_plasmon_and_onset": "along a", "lowest_plasmon_eV": 10.95, "interband_onset_eV": null, "reflectance_percent": {"450 nm": 46, "550 nm": 49, "633 nm": 49, "650 nm": 49}, "permittivity_at_633_nm": {"ε1": 4.0, "ε2": 17}, "dip_in_reflectance": {"wavelength_nm": 460, "reflectance_percent": 46}, "interband_ε2": {"0.5 eV": 36, "0.75 eV": 43, "1 eV": 30, "1.25 eV": 21, "1.5 eV": 17, "2 eV": 17, "3 eV": 16, "5 eV": 8.3}, "colour_CIELAB": {"L*": 75, "a*": 0, "b*": 2, "C*": 2}, "sunlight_absorbed_by_an_opaque_piece_percent": 46, "daylight_through_a_10_nm_film_percent": 27, "width_of_hyperbolic_range_eV": 0.0, "absorption_of_a_small_sphere_in_water_um2_per_um3": {"400 to 700 nm": 14, "700 to 1350 nm": 6.2}, "mean_interband_ε2_from_800_to_2500_nm": 29}, "structure": {"cell": {"a": 4.215, "b": 5.731, "c": 7.552}, "sites": [["Sc", "4i", 0, 0, 0.2957], ["Mg", "2b", 0, 0.5, 0.5], ["Ir", "4g", 0, 0.2745, 0]], "relaxed_in": "r²SCAN", "starting_structure": "a calculated one from the Alexandria database"}, "ground_state": {"method": "r²SCAN", "program": "dft", "energy_above_hull_meV_per_atom": 92, "magnetic_order": "none"}, "notes_on_the_results": {"notes": ["The free electrons' plasma energy is 3.95 eV (4.8 along a, 3.5 along b and 3.4 along c). The plasmon is given for light polarised along a, where the crystal conducts best. That polarisation's ε₁ first rises through zero at 3.05 eV, but with an ε₂ of 10 that is too damped to count as a plasmon. The lowest zero that is sharp, or has little loss, is the plasmon at 10.95 eV.", "For light polarised along a, the ε₂ of the transitions between bands is already over 1 at 0.3 eV, the lowest energy that is looked at, so no onset is given. A clear window, in which it stays under 1 just above the plasmon, is looked for only where the plasmon lies under 5 eV.", "At 633 nm, by axis, ε is −1.8 + 16i along a, 4.7 + 16i along b and 9.2 + 18i along c. Depending on the polarisation, it reflects 52% along a, 46% along b and 47% along c, a contrast of 6 points.", "The absorption of a small sphere of it in water has no strong, clear peak between 0.5 and 5 eV, but rises to 62 μm² per μm³ by 5 eV. The sphere's plasmon needs ε₁ near −3.5 and a small ε₂.", "From 0.52 eV to 3.05 eV, ε₁ is negative for one polarisation and positive for another, and that is the widest of several such stretches. But to count as hyperbolic it has to be larger in size than ε₂ in both, and no such range is 0.05 eV wide. Within that stretch it comes nearest at 1.55 eV, where ε is −6.9 + 16i along a, 4.4 + 17i along b and 8.5 + 19i along c."]}, "run_times": {"this_property": ["r²SCAN single point with independent-particle optics (5 atoms, 600 k-points, 82 bands, k·p interpolation between the k-points): 77 s on 4 vCPUs (AMD EPYC)."]}}